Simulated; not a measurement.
{"formula": "Cu3TaSe2S2", "space_group": "Cmm2", "property": "Seebeck coefficient against doping and temperature", "of": {"carriers": "electrons"}, "method": {"name": "Boltzmann equation at a constant relaxation time, on HSE06's bands with spin–orbit coupling, as our own script fitted them to its levels and r²SCAN's", "program": "The DFT code and BoltzTraP2 26.3.1", "known_error": "In our only tests with gaps over 1 eV in r²SCAN, on three oxides and TiCoSb, whose gaps reach 2.2 eV, it fell short of all 14 measured coefficients, typically by a third."}, "notes": ["BoltzTraP2 interpolated the bands from 319 k-points that symmetry leaves distinct, and misses further points near the edges by about 1 meV.", "Each mass is that of one parabolic band with as many electrons and the same conductivity or Seebeck coefficient.", "The values without an axis are for grains of all orientations side by side.", "While one sign of carrier conducts, the coefficient depends on how the relaxation time changes with energy, and not on its length. The second set of values has scattering in proportion to the density of states, which in doped crystals missed measurements by more, nearly always falling short, and sometimes had the wrong sign.", "The highest power factor is sought among the dopings of 10¹⁷ to 10²¹ per cm³ that give the coefficient the carriers' own sign, and leave the Fermi level within 0.5 eV of the gap.", "Doping only moves the Fermi level in the static crystal's bands, which is crude at 10²¹ per cm³. Phonon drag and polarons are left out, and whether the crystal can be so doped or so heated isn't calculated.", "The remaining notes are on the crystal's structure and ground state.", "r²SCAN puts Cu's and Ag's filled d levels too high, so such a compound's gap is typically 0.6 to 1.1 eV too narrow, and can close."], "values": {"net_doping_per_cm3": [1e+18, 1e+19, 1e+20, 1e+21], "seebeck_coefficient_microvolt_per_K": {"300 K": [-630, -432, -241, -81], "600 K": [-710, -512, -315, -125], "900 K": [-747, -548, -350, -154]}, "seebeck_coefficient_with_scattering_by_density_of_states_microvolt_per_K": {"300 K": [-552, -357, -180, -51], "600 K": [-657, -459, -266, -92], "900 K": [-704, -506, -309, -120]}, "seebeck_coefficient_by_axis_microvolt_per_K": {"a": {"300 K": [-621, -423, -234, -79], "600 K": [-706, -508, -311, -124], "900 K": [-744, -546, -348, -152]}, "b": {"300 K": [-623, -426, -236, -80], "600 K": [-707, -509, -312, -124], "900 K": [-745, -547, -349, -154]}, "c": {"300 K": [-650, -452, -255, -84], "600 K": [-719, -520, -322, -128], "900 K": [-752, -553, -355, -157]}}, "conductivity_over_relaxation_time_1e18_per_ohm_m_s": {"300 K": [0.022, 0.22, 2.2, 21], "600 K": [0.021, 0.21, 2.0, 19], "900 K": [0.018, 0.18, 1.8, 16]}, "conductivity_over_relaxation_time_by_axis_1e18_per_ohm_m_s": {"a": {"300 K": [0.026, 0.26, 2.5, 23], "600 K": [0.023, 0.23, 2.3, 21], "900 K": [0.02, 0.2, 1.9, 17]}, "b": {"300 K": [0.022, 0.22, 2.1, 20], "600 K": [0.02, 0.2, 1.9, 18], "900 K": [0.017, 0.17, 1.7, 15]}, "c": {"300 K": [0.018, 0.18, 1.9, 21], "600 K": [0.019, 0.19, 1.9, 18], "900 K": [0.017, 0.17, 1.7, 15]}}, "fermi_level_above_the_conduction_band_bottom_eV": {"300 K": [-0.12, -0.06, 0.01, 0.13], "600 K": [-0.29, -0.18, -0.05, 0.11], "900 K": [-0.5, -0.32, -0.14, 0.07]}, "conductivity_mass_in_electron_masses": {"300 K": [1.3, 1.3, 1.3, 1.3], "600 K": [1.4, 1.4, 1.4, 1.5], "900 K": [1.6, 1.6, 1.6, 1.8]}, "seebeck_mass_in_electron_masses": {"300 K": [2.9, 2.9, 2.9, 2.8], "600 K": [2.7, 2.7, 2.7, 2.4], "900 K": [2.4, 2.4, 2.3, 2.1]}, "highest_power_factor_over_relaxation_time_1e10_W_per_m_K2_s": {"300 K": 17, "600 K": 33, "900 K": 39}, "doping_at_that_power_factor_per_cm3": {"300 K": 4e+20, "600 K": 6e+20, "900 K": 7e+20}, "seebeck_coefficient_at_that_power_factor_microvolt_per_K": {"300 K": -135, "600 K": -172, "900 K": -183}, "gap_of_these_bands_eV": 2.56}, "structure": {"cell": {"a": 7.772, "b": 8.015, "c": 5.574}, "sites": [["Cu", "2a", 0, 0, 0], ["Cu", "4c", 0.25, 0.25, 0.4826], ["Ta", "2a", 0, 0, 0.4961], ["Se", "4d", 0.258, 0, 0.7446], ["S", "4e", 0, 0.2335, 0.2534]], "relaxed_in": "r²SCAN", "starting_structure": "a calculated one from the Materials Project"}, "ground_state": {"method": "r²SCAN", "program": "dft", "energy_above_hull_meV_per_atom": 0, "magnetic_order": "none"}, "notes_on_the_results": {"notes": ["The bands are r²SCAN's, corrected by a fit to HSE06's own levels at 50 k-points. Near the edges the fit misses a point that is left out of it by about 8 meV, on average.", "The bands have a gap of 2.56 eV, against a gap of 1.85 eV in r²SCAN with spin–orbit coupling.", "Within 0.3 eV of their bottom, the conduction bands have minima at the zone-boundary point k = (0, 0, 0.5) (one valley) and at the zone-boundary point k = (0.5, 0.5, 0) (2 valleys, 0.02 eV higher). Here k is in the reciprocal axes of the conventional cell. Valleys with a barrier of under 15 meV between them count as one."]}, "run_times": {"this_property": ["r²SCAN+SOC single point with band energies, 4 runs (8 atoms, 48 k-points): from 15 s (bands at 48 k-points) to 35 s (bands at 121 k-points) on 16 vCPUs (AMD EPYC), summing to 96 s.", "r²SCAN+SOC single point with band energies, 3 runs (8 atoms, 48 k-points): from 24 s (bands at 8 k-points) to 32 s (bands at 13 k-points) on 4 vCPUs (AMD EPYC), summing to 81 s.", "Gaussian-process model of a hybrid's correction to the bands, 4 runs: 2 to 4 s each on 4 vCPUs (AMD EPYC), summing to 11 s.", "HSE06+SOC single point with band energies, 3 runs (8 atoms, 3×3×3 k-mesh, light settings): from 89 s (bands at 12 k-points) to 2.4 min (bands at 18 k-points) on 16 vCPUs (AMD EPYC), summing to 5.7 min.", "BoltzTraP2, band interpolation and Boltzmann transport (8 atoms, 18 bands, 319 irreducible k-points): 10 s on 4 vCPUs (AMD EPYC).", "BoltzTraP2, band interpolation and search for valleys (8 atoms, 18 bands, 319 irreducible k-points): 5 s on 4 vCPUs (AMD EPYC).", "Together these used 2.1 vCPU-hours."]}}